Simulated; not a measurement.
{"formula": "Rb2TeI6", "space_group": "Fm-3m", "property": "relaxed structure and ground state", "method": {"name": "BEEF-vdW", "program": "VASP 6.6.1", "in_general": "The crystal is relaxed with density functional theory in VASP, a plane-wave PAW code, using BEEF-vdW, a nonlocal van der Waals functional that was trained on molecules, solids and surfaces, with spin. DFT starts from a learned potential's guess (PET-MAD or PET-OMat) where that lies near the starting structure, and from the starting structure too where the guess goes far. A few collinear magnetic orders are tried wherever a moment survives, and the relaxation keeps the starting symmetry unless such an order lowers it. All this is at 0 K, for perfectly ordered crystals, without zero-point energy, spin–orbit coupling or a Hubbard U. VASP gives the energies, forces and stresses, and our own optimiser moves the atoms and the cell, with the stress corrected for the finite cutoff.", "caveats": ["Spin–orbit coupling, which is left out, may narrow this gap. In our tests on 207 iodides, pooled over methods from PBE and r²SCAN to hybrids and G₀W₀, it took 0.2 eV off the gap in the median, and up to 0.5."]}, "values": {"volume_Å3_per_atom": 48.29, "density_g_per_cm3": 4.05, "formation_energy_eV_per_atom": -0.801, "band_gap_eV": 1.39, "least_direct_gap_eV": 1.7, "magnetic_order": "none"}, "structure": {"cell": {"a": 12.024}, "sites": [["Rb", "8c", 0.25, 0.25, 0.25], ["Te", "4a", 0, 0, 0], ["I", "24e", 0.2483, 0, 0]], "relaxed_in": "BEEF-vdW", "starting_structure": "a calculated one from the Materials Cloud three-dimensional crystals database, as copied in the data set Massive Atomic Diversity", "before_relaxation": {"space_group": "Fm-3m", "cell": {"a": 11.494}, "sites": [["Rb", "8c", 0.25, 0.25, 0.25], ["Te", "4a", 0, 0, 0], ["I", "24e", 0.2546, 0, 0]]}}, "notes_on_the_results": {"notes": ["Relaxed Rb₂TeI₆: space group Fm-3m, 9 atoms in the primitive cell, 48.29 Å³ per atom, 4.05 g/cm³", "Neighbours: Rb has 12 I at 4.25 Å [RbI₁₂ cuboctahedron]. Te has 6 I at 2.99 Å [TeI₆ octahedron]. I has 1 Te at 2.99 Å and 4 Rb at 4.25 Å.", "Formation energy: −0.801 eV per atom, from bcc Rb (space group Im-3m), trigonal Te (space group P3_121) and solid I₂ (space group Cmce).", "Magnetism: no moments survive from a start with parallel spins.", "Band gap (BEEF-vdW): 1.39 eV, indirect, from Γ to L. The least direct gap is 1.70 eV, at L. Spin–orbit coupling, which is left out, may narrow this gap. In our tests on 207 iodides, pooled over methods from PBE and r²SCAN to hybrids and G₀W₀, it took 0.2 eV off the gap in the median, and up to 0.5."]}, "run_times": {"this_calculation": ["VASP, BEEF-vdW single point (9 atoms, 16 k-points, spin-polarised, light settings): 41 s on 16 vCPUs (Intel Xeon).", "The learned potential PET-OMat, finite-difference Hessian to precondition DFT's relaxation, 2 runs (9 atoms): 11 s each on 4 vCPUs (AMD EPYC).", "VASP, BEEF-vdW relaxation, 2 runs (9 atoms): 4.4 min (4×4×4 k-mesh, 3 steps) and 5.4 min (16 k-points, 4 steps) on 16 vCPUs (AMD EPYC).", "VASP, BEEF-vdW single point with band energies (9 atoms, 3×3×3 k-mesh, bands at 35 k-points): 95 s on 16 vCPUs (AMD EPYC).", "Together these used 3.2 vCPU-hours."]}}